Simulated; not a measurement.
{"formula": "Na2MnTiS4", "space_group": "P2/m", "property": "plasma frequency and Fermi velocity", "method": {"name": "r²SCAN", "program": "The DFT code and BoltzTraP2 26.3.1", "known_error": "In our tests on 28 metals, its plasma frequencies missed the measured ones by 13% in the median and were mostly too high, most of all in the magnets Fe and FeSn, at 1.7 and 2.6 times the measured."}, "notes": ["BoltzTraP2 interpolated the bands from 994 irreducible k-points. The sums over the Fermi surface are at 300 K, without spin–orbit coupling. The plasma frequency is Drude's, unscreened. All electrons are taken to have one mean free path λ, which isn't calculated. Correlations that make electrons heavier are left out.", "These are the figures of the magnetic order that is given, and can change much with that order.", "The remaining notes are on the crystal's structure and ground state.", "Without a U, r²SCAN can turn an insulating sulfide or selenide with moments into a metal, as r²SCAN did GaV₄S₈ in our tests, though most such metals had no gap in HSE06 either.", "r²SCAN can give a metal moments that are too large, or that the real one lacks, and can choose the wrong order."], "caution": "Some of these results are doubtful; see the notes after them.", "values": {"plasma_frequency_eV": 1.11, "rms_fermi_velocity_1e5_m_per_s": 2.24, "resistivity_times_mean_free_path_1e-16_ohm_m2": 98.0, "lowest_plasma_frequency_eV": 0.46, "highest_plasma_frequency_eV": 1.48, "resistivity_times_mean_free_path_along_best_axis_1e-16_ohm_m2": 56.7, "resistivity_times_mean_free_path_along_worst_axis_1e-16_ohm_m2": 434, "spin_polarisation_of_current_percent": 100}, "structure": {"cell": {"a": 6.424, "b": 3.599, "c": 6.85, "beta": 108.45}, "sites": [["Na", "1a", 0, 0, 0], ["Na", "1e", 0.5, 0.5, 0], ["Mn", "1f", 0, 0.5, 0.5], ["Ti", "1g", 0.5, 0, 0.5], ["S", "2m", 0.243, 0, 0.7043], ["S", "2n", 0.2763, 0.5, 0.2863]], "relaxed_in": "r²SCAN", "starting_structure": "a calculated one, made by putting other elements into a structure from the Materials Project or the Crystallography Open Database and relaxing it with the learned potential PET-OMat"}, "ground_state": {"method": "r²SCAN", "program": "dft", "energy_above_hull_meV_per_atom": 8, "magnetic_order": "ferromagnetic", "kind_of_order_is_decided_in_this_method": false}, "notes_on_the_results": {"notes": ["The plasma frequency is 1.48 eV along b, 1.14 at 3° from a and 0.46 at 3° from the normal to the ab plane, with a root mean square of 1.11.", "The resistivity times λ is 56.7 × 10⁻¹⁶ Ω m² along b, 93.6 at 3° from a and 434 at 3° from the normal to the ab plane, with a harmonic mean of 98.0.", "The mean plasma frequency is 1.11 eV for the majority spin and 0.00 eV for the minority spin, which add in squares. In these sums the two spins have 0.18 and 0.00 states per eV and atom. With one relaxation time, the current's spin polarisation is 100%, in favour of the majority spin.", "In this method it has few carriers, whose number rests on a slight overlap of the bands, so these figures are only rough.", "The remaining notes are on the crystal's structure and ground state.", "The magnetic order is undecided, since the lowest states are too close to rank with confidence."]}, "run_times": {"this_property": ["r²SCAN single point with band energies, 6 runs (8 atoms, 768 k-points, spin-polarised): from 21 s (bands at 396 k-points) to 48 s (bands at 320 k-points) on 16 vCPUs, summing to 3.1 min.", "BoltzTraP2, band interpolation and Boltzmann transport, 3 runs (8 atoms): from 3 s (4 bands, 144 irreducible k-points) to 4 s (5 bands, 994 irreducible k-points) on 4 vCPUs (AMD EPYC), summing to 10 s.", "Together these used 51 vCPU-minutes."]}}